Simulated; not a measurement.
{"property": "segregation of a dopant, solute or vacancy to a planar fault", "host": "Zr", "host_structure": "hcp", "fault": "I2 stacking fault on (0 0 0 1)", "guest": "Be on a site of Zr", "series": ["Guests on sites of Zr at the I2 stacking fault on (0 0 0 1) in hcp Zr"], "definition": "A segregation energy is that of the cell with the guest at a site, less that with it at the reference, 11.6 Å from the fault's middle. A negative one means that the fault binds the guest.", "method": "r²SCAN, with plane waves and PAW, in a fixed periodic cell of 120 sites, in which the faults lie 26 Å apart and the guest 11.2 Å from its images. The learned potential PET-MAD, which knows no charge, relaxed 12 starts, with the guest or its neighbours pushed off each site. r²SCAN relaxed every atom, from each ideal site, keeping each start's symmetry. The plane waves faded out smoothly about a cutoff of 300 eV, with Gaussian smearing of 0.2 eV, and energies are taken to zero width. It was relaxed on 3×3×1 k-points, and its energy is on 6×6×2. The DFT code's search for lower electronic states ran on each final structure, on the coarser mesh, and included magnetic ones. PBEsol and RPBE repeated the main sites as single points on r²SCAN's structures, at 300 and 300 eV. The structures were scaled by 0.986 for PBEsol and 1.007 for RPBE, which brings the pure host to that functional's own volume. There is no spin–orbit coupling, and no vibration or temperature. Neighbours are listed out to 3.89 Å, or to 1.22 times the nearest one's distance if that is more.", "known_errors": "No segregation energy has been checked directly. The changes that they imply in an intrinsic fault's energy missed their check against four measured alloys of Cu and Ag, with 5 to 10% of solute: all fell, as measured, but the median error was 75% (8 mJ/m²), and the three of Cu fell too far. Wider or longer cells, or denser k-meshes, moved the energies of ten substitutional solutes in nonmagnetic elemental metals by 0.005 eV (5%) on average, and at most by 0.02. Larger cells weren't tried in compounds. A search with three times the starts and no symmetry changed one of 13 cases drawn at random, none of them an interstitial, by over 0.01 eV. That was Ni in TiN, by 0.06, which can leave its site in several directions. A metal's expansion is an estimate, corrected by the finer mesh's stress and a guessed stiffness, and can differ by 0.05 Å from its relaxed structure's.", "segregation_energy_on_the_site_nearest_the_fault's_middle_eV": {"r2SCAN": -0.114, "PBEsol": -0.097, "RPBE": -0.097}, "agreement": "The methods agree on the sign. They span 0.017, or 17% of their mean size.", "lowest_site_near_the_fault": {"height_ang": -3.88, "segregation_energy_eV": {"r2SCAN": -0.133, "PBEsol": -0.098, "RPBE": -0.101}}, "sites": [{"height_ang": -1.29, "segregation_energy_eV": {"r2SCAN": -0.114, "PBEsol": -0.097, "RPBE": -0.097}, "r2SCAN": {"without_the_guest": {"stacking": "cubic", "neighbours_ang": "6 Zr at 3.195, 6 Zr at 3.245"}, "neighbours_ang": "2 Zr at 3.076, 1 Zr at 3.082, 2 Zr at 3.087, 1 Zr at 3.101, 2 Zr at 3.134, 2 Zr at 3.140, 2 Zr at 3.146", "move_off_the_site_ang": 0.0, "segregation_on_the_coarser_mesh_eV": -0.173}}, {"height_ang": -3.88, "segregation_energy_eV": {"r2SCAN": -0.133, "PBEsol": -0.098, "RPBE": -0.101}, "r2SCAN": {"without_the_guest": {"stacking": "hexagonal", "neighbours_ang": "6 Zr at 3.195, 6 Zr at 3.245"}, "neighbours_ang": "3 Zr at 3.060, 2 Zr at 3.066, 1 Zr at 3.073, 4 Zr at 3.184, 2 Zr at 3.189", "move_off_the_site_ang": 0.01, "segregation_on_the_coarser_mesh_eV": -0.175}}, {"height_ang": -9.04, "segregation_energy_eV": {"r2SCAN": 0.005}, "r2SCAN": {"without_the_guest": {"stacking": "hexagonal", "neighbours_ang": "6 Zr at 3.185, 6 Zr at 3.245"}, "neighbours_ang": "3 Zr at 3.054, 3 Zr at 3.067, 4 Zr at 3.169, 2 Zr at 3.174", "move_off_the_site_ang": 0.01, "segregation_on_the_coarser_mesh_eV": -0.004}}, {"height_ang": -11.62, "role": "the reference", "stands_at_eV": 0.0, "r2SCAN": {"without_the_guest": {"stacking": "hexagonal", "neighbours_ang": "6 Zr at 3.187, 6 Zr at 3.245"}, "neighbours_ang": "6 Zr at 3.066, 6 Zr at 3.170", "move_off_the_site_ang": 0.0}}], "change_in_the_fault's_energy_for_each_percent_of_those_sites_mJ_per_m2": {"about": "It's an estimate for dilute guests spread at random, with no segregation. One part sums the energies on the 4 atomic planes of Zr nearest the fault, and is uncertain by about 0.4, from the reference alone. The other is from the clean fault's energies in the DFT code under biaxial strains of ±2%, as each per cent changes the lattice by −0.201%, taken as alike along all axes.", "r2SCAN": -10.3, "its_parts": {"from_the_sites": -8.7, "from_the_lattice": -1.7}}, "relaxation_volume_at_the_reference_from_the_cell's_pressure_r2SCAN_ang3": -14.2, "clean_fault_r2SCAN": {"energy_mJ_per_m2": 286, "expansion_along_the_normal_ang": 0.04, "volume_for_each_site_ang3": 23.54}, "perfect_crystal_r2SCAN": {"space_group": "P6_3/mmc (194)", "unstrained_cell_to_which_the_indices_refer": {"a_ang": 3.245, "b_ang": 3.245, "c_ang": 5.155, "alpha": 90.0, "beta": 90.0, "gamma": 120.0}, "bulk_modulus_at_fixed_shape_and_sites_GPa": 95}, "structures_r2SCAN": {"about": "The atoms are those nearest the guest, in Å from it, with z along the fault's normal.", "cell_ang": [[9.734, -5.62, 0.0], [0.0, 11.24, 0.0], [-1.622, -0.937, 25.819]], "at_a_height_of_-1.29_ang": ["Be 0.000 0.000 0.000", "Zr 1.547 -0.898 -2.502", "Zr -0.004 1.789 -2.502", "Zr -1.556 -0.898 -2.504", "Zr 0.008 -1.809 2.502", "Zr -1.563 0.912 2.502", "Zr 1.582 0.913 2.506", "Zr 1.566 2.715 -0.004", "Zr 3.134 -0.001 -0.004", "Zr -1.570 -2.719 -0.002", "Zr -3.140 0.000 -0.002", "Zr 1.569 -2.727 -0.003", "Zr -1.577 2.722 -0.003", "Zr -3.266 -1.885 2.599", "Zr 3.269 1.887 -2.601", "Zr -0.003 -3.777 -2.603", "Zr -3.272 1.886 -2.603", "Zr 3.282 -1.885 2.597", "Zr 0.009 3.785 2.597", "Zr 0.001 0.000 -5.114", "Zr -1.607 -0.928 5.148", "Zr 1.622 -0.929 5.147", "Zr 0.007 1.869 5.147", "Zr -1.619 -4.653 2.559", "Zr -4.840 0.924 2.559", "Zr 4.836 -0.937 -2.569", "Zr 1.607 4.656 -2.569", "Zr 3.226 -3.727 -2.570", "Zr -1.615 4.657 -2.570", "Zr 1.638 -4.654 2.562"], "at_the_reference": ["Be 0.000 0.000 0.000", "Zr 1.553 -0.898 -2.484", "Zr -0.001 1.794 -2.484", "Zr -1.557 -0.899 -2.484", "Zr 1.554 -0.899 2.485", "Zr -0.002 1.795 2.485", "Zr -1.558 -0.900 2.485", "Zr 1.617 2.724 -0.001", "Zr 3.168 0.039 -0.001", "Zr 1.549 -2.766 -0.001", "Zr -1.621 2.724 -0.001", "Zr -1.552 -2.765 -0.001", "Zr -3.171 0.039 -0.001", "Zr 3.269 1.887 2.587", "Zr 3.270 1.888 -2.585", "Zr -0.002 -3.777 -2.584", "Zr -3.272 1.887 -2.584", "Zr -0.003 -3.777 2.586", "Zr -3.272 1.886 2.586", "Zr -0.003 -0.002 5.083", "Zr 0.001 0.000 -5.090", "Zr 4.832 -0.922 -2.556", "Zr 1.618 4.646 -2.556", "Zr 3.213 -3.727 -2.556", "Zr -1.621 4.646 -2.556", "Zr 3.212 -3.727 2.560", "Zr -1.622 4.645 2.560", "Zr -4.835 -0.923 2.558", "Zr -3.217 -3.726 2.558", "Zr -0.002 5.598 -0.001"]}, "run_times": ["r²SCAN relaxation of the perfect crystal, in the DFT code (2 atoms): 15 s on 8 vCPUs (AMD EPYC).", "r²SCAN relaxation of a fault, with single points of it and of the perfect crystal, in the DFT code (10 atoms): 122 s on 16 vCPUs (AMD EPYC).", "a search of a guest's sites and forms on the learned potential PET-MAD (120 atoms): 26 s on 16 vCPUs (Intel Xeon).", "r²SCAN runs of the wide cell without a guest, in the DFT code, 2 runs (120 atoms): 162 to 317 s each on 16 vCPUs (AMD EPYC 9755, Intel Xeon).", "r²SCAN relaxation and single point of a guest at one site, in the DFT code, 4 runs (120 atoms): 837 to 1,383 s each on 16 vCPUs (AMD EPYC, Intel Xeon).", "PBEsol search for the perfect crystal's volume, in the DFT code (2 atoms): 27 s on 8 vCPUs (Intel Xeon).", "PBEsol single points on r²SCAN's structures, in the DFT code, 3 runs (120 atoms): 512 to 583 s each on 16 vCPUs (AMD EPYC 9755, Intel Xeon 6975P-C).", "RPBE search for the perfect crystal's volume, in the DFT code (2 atoms): 25 s on 8 vCPUs (Intel Xeon).", "RPBE single points on r²SCAN's structures, in the DFT code, 3 runs (120 atoms): 512 to 645 s each on 16 vCPUs (AMD EPYC 9755, Intel Xeon 6975P-C)."]}